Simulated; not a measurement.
{"material": "amorphous Al₃O₃N", "defect": "Cl in place of N", "method": "These results are calculated by density functional theory, in the hybrid HSE06 unless a key names another functional. The film is modelled by 6 periodic cells, with no surface, which were chosen from 12 for a low energy and a wide gap. First the learned potential PET-MAD-S 1.6 quenched them from the melt at about 60 K/ps, with springs to keep hot anions from pairing. r²SCAN then aged each by keeping whichever of over 100 local disturbances lowered it, and r²SCAN+rVV10 relaxed it to zero stress. Plain r²SCAN then relaxed its atoms once more. Each site is a random N atom of a cell. The film only relaxes about the defect, and isn't melted or annealed with it, so an impurity that was there during growth may be bonded otherwise. Our plane-wave PAW DFT code relaxed each charge at fixed volume and spin, first in r²SCAN (500 eV) from distorted starts and from the neighbouring charges' structures, and then in HSE06 (450 eV) from the best of those, at the k-point (¼, ¼, ¼), with Γ too for the band edges. Spin–orbit coupling and zero-point motion are left out. Charged cells have Kumagai and Oba's correction, and vertical levels that of Gake et al., both in our own code, with the film's dielectric constants from perturbation theory in r²SCAN, at Γ in one to three of its cells.", "known_error": "In our tests, mostly on vacancies, H and main-group guests in oxides and nitrides, a site's thermodynamic level in HSE06 moved by 0.05 eV in VASP at the same structures (root mean square), by 0.2 in a cell four times as large, and by 0.2 with 60% more starts, which moved a mean of six sites by 0.1. Most hardly moved, and a few by 1 eV or more. Those starts moved HSE06's vertical levels by 0.4 eV, and formation energies in both HSE06 and r²SCAN by 0.2, apart from two sites in Si₃N₄. Where we compared them, HSE06's gaps of such cells lay from about 1.5 eV under measured ones (SiO₂ and AlN) to about 1 over (Nb₂O₅), so whether a level near an edge is in a real film's gap isn't settled.", "check_against_measurements": "We found no measured level of an identified defect in an amorphous nitride. In HSE06, eleven vertical levels in amorphous oxides were 0.9 eV from measured absorption, photoemission and detrapping energies (root mean square), which misses our bar of 0.6, though an absorption also has the attraction that these leave out. The error in a change was 1.2 eV, against 2.1 for predicting none. HSE06's thermodynamic levels in two silicate glasses failed against redox potentials in melts: under 80% of pairs were in order, and changes were worse than predicting none. A melt compensates each charge and these cells don't, and the errors follow the defect's charge, by about 1 eV for each unit.", "definitions": "A level is the Fermi level at which two relaxed charges are equal in energy, whatever barrier lies between them. A vertical level keeps the atoms of its first charge, and has no attraction between electron and hole. Each method's edges are its own highest filled and lowest empty levels of the same cell with nothing added. They can be tail states, and they and the film's own traps can lie on the miscoordinated atoms that a fast quench leaves. U is the level at which a charge gains an electron less that at which it loses one. It is given only at sites where every carrier is on or beside the defect, so its mean needn't be the difference of the mean levels. A carrier counts as spread if under about half of it lies in a sphere of 15 atoms' volume. So small a cell can't hold a shallow, hydrogen-like state. A state with no unpaired electron is spin-restricted. Each method has its own state of each charge, which is the lowest that it found, except that one with a spread carrier has to be 0.7 eV lower to count, and one with a carrier trapped elsewhere 0.5 eV. Charges that weren't tried can be lower, as the film itself can trap further carriers. A bond is any contact within 0.45 Å of the covalent radii's sum that no third atom bridges at over 80°. Formation energies have the Fermi level at the method's own valence edge, and exchange atoms with Cl₂ molecules and N₂ molecules. They leave out what the glass itself gained, where undoing the defect shows a gain. An atom's spin or share is that in its Voronoi cell.", "charges_tried": ["+2", "+1", "0", "−1"], "site": "3 of 6", "place_angstrom": [4.8, 6.65, 0.9], "bonds_of_the_N_that_was_there_in_r2scan": "Al at 1.84, Al at 1.87, Al at 1.88, Al at 2.01 Å", "the_host_cells_atoms_by_number_of_bonds_in_r2scan": {"Al": {"4": 30, "5": 18}, "N": {"4": 16}, "O": {"2": 2, "3": 42, "4": 4}}, "structure_before_relaxing_made_from_the_r2scan_host": {"lattice_angstrom": [[10.847, -0.147, 0.051], [-0.147, 10.408, 0.004], [0.052, 0.003, 10.588]], "positions_angstrom": {"Al1": [5.86, 2.33, 2.82], "Al2": [1.14, 2.17, 2.41], "Al3": [4.69, 9.88, 2.21], "Al4": [3.04, 9.25, 5.79], "Al5": [9.18, 1.27, 5.56], "Al6": [9.52, 7.9, 7.76], "Al7": [4.68, 2.75, 0.03], "Al8": [5.92, 0.43, 5.23], "Al9": [10.06, 4.05, 5.0], "Al10": [2.42, 0.37, 0.4], "Al11": [1.99, 4.56, 0.81], "Al12": [1.47, 9.47, 2.86], "Al13": [9.42, 0.14, 8.49], "Al14": [7.47, 4.76, 3.58], "Al15": [8.58, 6.96, 5.3], "Al16": [4.9, 5.18, 2.05], "Al17": [6.89, 4.05, 8.96], "Al18": [5.64, 7.98, 4.81], "Al19": [2.44, 7.37, 8.73], "Al20": [6.34, 5.87, 6.72], "Al21": [0.89, 0.47, 5.05], "Al22": [10.2, 4.46, 2.13], "Al23": [5.68, 1.52, 8.08], "Al24": [4.37, 9.82, 9.83], "Al25": [8.96, 5.16, 7.71], "Al26": [10.89, 2.48, 7.29], "Al27": [6.15, 7.39, 1.9], "Al28": [7.28, 9.1, 10.59], "Al29": [8.81, 2.18, 2.23], "Al30": [2.03, 5.33, 3.52], "Al31": [9.88, 5.41, 10.22], "Al32": [7.65, 1.55, 0.05], "Al33": [7.11, 3.13, 5.82], "Al34": [10.86, 2.39, 10.4], "Al35": [1.05, 7.64, 5.66], "Al36": [4.49, 4.1, 4.77], "Al37": [3.51, 6.43, 6.39], "Al38": [8.67, 9.84, 3.88], "Al39": [9.2, 7.65, 2.17], "Al40": [1.35, 4.98, 6.85], "Al41": [6.47, 8.73, 7.71], "Al42": [3.14, 1.87, 6.47], "Al43": [3.14, 7.53, 0.86], "Al44": [1.42, 9.88, 8.01], "Al45": [0.61, 7.22, 1.1], "Al46": [10.03, 10.27, 1.04], "Al47": [3.24, 3.97, 8.44], "Al48": [5.34, 6.79, 9.55], "N49": [9.84, 6.17, 1.33], "N50": [2.04, 6.25, 1.81], "N51": [10.41, 4.31, 6.87], "N52": [2.11, 8.34, 7.2], "N53": [2.94, 9.36, 1.62], "N54": [2.71, 5.7, 8.02], "N55": [0.28, 4.31, 0.18], "N56": [7.26, 4.31, 7.17], "N57": [1.93, 5.99, 5.39], "N58": [0.84, 1.2, 0.79], "N59": [6.37, 2.37, 9.6], "N60": [6.18, 3.52, 4.22], "N61": [-0.07, 8.85, 1.8], "N62": [8.71, -0.05, 10.26], "N63": [1.57, 9.09, 4.64], "O64": [4.05, 1.11, 0.27], "O65": [1.88, 3.29, 7.37], "O66": [5.08, 3.45, 1.61], "O67": [7.68, 0.53, 4.61], "O68": [6.18, 9.21, 5.92], "O69": [4.01, 10.74, 5.91], "O70": [8.46, 3.96, 2.39], "O71": [9.21, 0.36, 2.44], "O72": [1.53, 0.82, 3.41], "O73": [4.01, 7.81, 5.34], "O74": [1.78, 0.65, 6.67], "O75": [6.71, 6.66, 5.12], "O76": [5.5, 5.04, 9.3], "O77": [10.02, 6.49, 8.78], "O78": [7.69, 8.11, 1.38], "O79": [3.37, 2.87, 5.1], "O80": [7.11, 1.71, 1.76], "O81": [9.13, 1.43, 7.29], "O82": [5.59, 9.62, 0.63], "O83": [3.95, 8.03, 9.59], "O84": [6.5, 5.83, 2.6], "O85": [10.93, 1.62, 8.85], "O86": [5.53, 8.53, 3.12], "O87": [6.33, 1.68, 6.46], "O88": [3.89, 5.17, 3.5], "O89": [9.89, 10.2, 5.06], "O90": [8.23, 9.2, 7.74], "O91": [0.24, 4.96, 3.65], "O92": [4.14, 2.42, 7.94], "O93": [1.62, 7.53, 10.26], "O94": [5.42, 7.16, 7.59], "O95": [10.42, 2.67, 2.74], "O96": [10.18, 7.5, 6.08], "O97": [-0.25, 9.47, 8.3], "O98": [6.72, 7.94, 9.44], "O99": [3.24, 3.76, 10.23], "O100": [8.67, 2.87, 5.01], "O101": [8.14, 6.7, 7.09], "O102": [2.55, 10.19, 9.34], "O103": [8.51, 4.61, 9.43], "O104": [8.79, 5.36, 4.62], "O105": [0.13, 2.18, 5.47], "O106": [5.47, 10.18, 8.47], "O107": [4.74, 5.15, 6.16], "O108": [8.63, 8.07, 3.82], "O109": [5.2, 0.76, 3.4], "O110": [9.16, 2.33, 0.44], "O111": [2.15, 3.59, 2.28], "Cl112": [4.8, 6.65, 0.9]}}, "gap_in_hse06_ev": 4.9, "gap_in_r2scan_ev": 3.96, "levels": [{"charges": "+2/+1", "above_valence_edge_in_hse06_ev": 3.48, "below_conduction_edge_in_hse06_ev": 1.42, "above_valence_edge_in_r2scan_ev": 2.37, "notes_on_hse06": ["Here a carrier lies mainly on the film's atoms beyond the defect's first neighbours at charge +1, in a trap that the film has anyway or that the defect made."]}, {"charges": "+1/0", "above_valence_edge_in_hse06_ev": 2.89, "below_conduction_edge_in_hse06_ev": 2.01, "above_valence_edge_in_r2scan_ev": 2.26, "notes_on_hse06": ["Here a carrier lies mainly on the film's atoms beyond the defect's first neighbours at charge +1 and 0, in a trap that the film has anyway or that the defect made."]}, {"charges": "0/−1", "above_valence_edge_in_hse06_ev": 4.67, "below_conduction_edge_in_hse06_ev": 0.23, "above_valence_edge_in_r2scan_ev": 3.73, "notes_on_hse06": ["Here a carrier lies mainly on the film's atoms beyond the defect's first neighbours at charge 0 and −1, in a trap that the film has anyway or that the defect made."]}, {"charges": "+2/0", "above_valence_edge_in_hse06_ev": 3.18, "below_conduction_edge_in_hse06_ev": 1.71, "above_valence_edge_in_r2scan_ev": 2.32, "notes_on_hse06": ["Here a carrier lies mainly on the film's atoms beyond the defect's first neighbours at charge 0, in a trap that the film has anyway or that the defect made."]}], "states_in_hse06": [{"charge": "+2", "unpaired_electrons": 0, "lowest_of_the_charges_tried_at_fermi_levels": "below 3.18 eV", "formation_energy_in_hse06_ev": -3.51, "formation_energy_in_r2scan_ev": -1.73, "correction_included_in_hse06_ev": 0.83, "bonds_of_the_added_Cl": "Al at 2.26, Al at 2.33 Å", "unpaired_electrons_tried_in_either_method": [0], "starts": {"HSE06": 2, "r²SCAN": 11}, "largest_force_ev_per_angstrom": 0.016, "relaxed_positions_of_atoms_that_moved_over_0.15_angstrom": {"Al1": [6.07, 2.47, 2.82], "Al2": [0.66, 1.78, 2.24], "Al3": [4.58, 10.12, 2.14], "Al5": [8.41, 1.04, 5.85], "Al7": [4.74, 2.6, 0.1], "Al8": [5.85, 0.35, 4.98], "Al9": [10.34, 3.58, 5.24], "Al10": [2.39, 0.57, 0.65], "Al11": [2.09, 4.64, -0.75], "Al12": [1.27, 9.17, 3.05], "Al14": [7.23, 5.14, 3.56], "Al15": [8.83, 6.97, 5.26], "Al16": [3.37, 3.06, 2.96], "Al19": [2.44, 7.48, 9.04], "Al21": [0.72, 0.49, 5.15], "Al22": [9.83, 4.65, 2.8], "Al23": [6.19, 1.49, 7.92], "Al26": [11.49, 2.42, 7.27], "Al27": [6.23, 7.84, 1.91], "Al28": [7.24, 9.15, 10.45], "Al29": [8.79, 2.31, 2.1], "Al30": [1.84, 5.77, 3.96], "Al31": [9.92, 5.25, 10.25], "Al33": [7.13, 3.25, 5.67], "Al34": [10.76, 2.31, 10.19], "Al35": [1.09, 7.78, 5.98], "Al36": [4.42, 4.24, 4.87], "Al37": [3.53, 6.65, 6.66], "Al38": [8.86, 9.93, 3.83], "Al39": [8.87, 7.42, 2.22], "Al40": [1.38, 5.06, 7.11], "Al42": [3.37, 1.82, 6.37], "Al43": [2.86, 7.74, 1.45], "Al44": [1.46, 9.98, 8.17], "Al45": [0.44, 7.2, 1.41], "Al46": [9.84, 10.11, 0.98], "Al47": [3.98, 4.08, 8.1], "Al48": [5.32, 6.84, 9.24], "N49": [9.85, 5.93, 1.43], "N50": [1.72, 7.14, 2.74], "N51": [10.54, 4.18, 7.0], "N52": [2.24, 8.4, 7.43], "N53": [2.82, 9.54, 1.83], "N54": [2.7, 5.74, 8.41], "N55": [0.44, 4.2, -0.52], "N57": [1.94, 6.16, 5.77], "N58": [0.56, 1.02, 0.54], "N60": [6.1, 3.78, 4.22], "N61": [-0.36, 8.77, 1.85], "N63": [1.48, 9.21, 4.94], "O64": [4.25, 0.91, 0.39], "O65": [2.27, 3.43, 7.27], "O66": [4.79, 3.17, 1.81], "O67": [7.56, 0.37, 4.38], "O70": [8.14, 3.9, 2.58], "O71": [9.33, 0.57, 2.43], "O72": [0.92, 0.53, 3.4], "O74": [1.85, 0.85, 6.9], "O75": [6.42, 6.41, 4.96], "O76": [5.44, 5.09, 9.04], "O78": [7.78, 8.49, 1.34], "O79": [3.54, 2.69, 4.79], "O81": [8.14, 1.14, 7.62], "O82": [5.53, 9.32, 0.72], "O84": [7.18, 6.47, 2.43], "O85": [10.64, 1.55, 8.55], "O86": [5.4, 8.69, 3.2], "O87": [6.43, 1.66, 6.08], "O88": [3.3, 4.77, 3.56], "O89": [9.67, 10.41, 5.39], "O90": [8.26, 9.04, 7.8], "O91": [0.34, 4.82, 3.99], "O92": [4.56, 2.42, 7.58], "O93": [1.76, 7.22, 10.67], "O95": [10.39, 2.92, 2.6], "O96": [10.24, 7.49, 6.22], "O99": [3.51, 3.55, 9.87], "O100": [8.75, 2.71, 5.22], "O101": [8.14, 6.59, 6.91], "O102": [2.54, 10.2, 9.55], "O104": [8.85, 5.47, 4.34], "O105": [0.5, 2.28, 5.47], "O107": [4.52, 5.04, 6.45], "O108": [8.67, 8.15, 3.94], "O109": [5.19, 0.94, 3.34], "O110": [9.11, 2.54, 0.32], "O111": [2.35, 2.19, 1.93], "Cl112": [4.6, 6.32, 1.22]}}, {"charge": "+1", "unpaired_electrons": 1, "carriers": "some trapped elsewhere in the film", "formation_energy_in_hse06_ev": -0.03, "formation_energy_in_r2scan_ev": 0.65, "correction_included_in_hse06_ev": 0.31, "bonds_of_the_added_Cl": "Al at 2.27, Al at 2.31, Al at 2.66 Å", "atoms_with_most_spin": [{"atom": "Al16", "spin": 0.35, "from_the_added_atom_angstrom": 3.0, "bonds": "O at 1.73, O at 1.78, O at 1.78 Å"}, {"atom": "Al11", "spin": 0.28, "from_the_added_atom_angstrom": 3.5, "bonds": "N at 1.76, O at 1.78, N at 1.98 Å"}], "other_minima": [{"uncorrected_energy_over_this_in_hse06_ev": 0.21, "unpaired_electrons": 1}, {"uncorrected_energy_over_this_in_hse06_ev": 0.34, "unpaired_electrons": 1}, {"uncorrected_energy_over_this_in_hse06_ev": 0.53, "unpaired_electrons": 1, "carriers": "on or beside the defect"}], "unpaired_electrons_tried_in_either_method": [1], "starts": {"HSE06": 5, "r²SCAN": 26}, "largest_force_ev_per_angstrom": 0.033, "relaxed_positions_of_atoms_that_moved_over_0.15_angstrom": {"Al1": [5.92, 2.49, 2.76], "Al2": [0.78, 1.89, 2.26], "Al3": [4.59, 10.14, 2.13], "Al5": [8.46, 1.05, 5.81], "Al7": [4.81, 2.57, -0.06], "Al8": [5.87, 0.32, 4.97], "Al9": [10.32, 3.63, 5.24], "Al10": [2.43, 0.65, 0.62], "Al11": [2.15, 4.66, -0.56], "Al12": [1.29, 9.24, 3.05], "Al14": [7.22, 5.14, 3.54], "Al15": [8.76, 6.98, 5.28], "Al16": [3.24, 3.85, 2.01], "Al19": [2.44, 7.5, 9.04], "Al21": [0.77, 0.55, 5.15], "Al22": [9.85, 4.68, 2.79], "Al23": [6.24, 1.46, 7.9], "Al26": [11.47, 2.47, 7.3], "Al27": [6.26, 7.88, 1.9], "Al28": [7.26, 9.15, 10.41], "Al29": [8.79, 2.34, 2.14], "Al30": [1.82, 5.82, 3.99], "Al31": [9.93, 5.27, 10.23], "Al33": [7.08, 3.24, 5.61], "Al34": [10.77, 2.35, 10.2], "Al35": [1.05, 7.79, 5.99], "Al36": [4.3, 4.07, 4.8], "Al37": [3.53, 6.58, 6.65], "Al38": [8.88, 9.92, 3.82], "Al39": [8.87, 7.42, 2.22], "Al40": [1.33, 5.09, 7.23], "Al42": [3.43, 1.69, 6.44], "Al43": [2.84, 7.8, 1.43], "Al44": [1.45, 10.01, 8.17], "Al45": [0.44, 7.25, 1.42], "Al46": [9.86, 10.17, 1.02], "Al47": [3.89, 4.02, 8.07], "Al48": [5.27, 6.82, 9.23], "N49": [9.87, 5.97, 1.42], "N50": [1.74, 7.18, 2.74], "N51": [10.49, 4.22, 7.0], "N52": [2.21, 8.42, 7.43], "N53": [2.83, 9.6, 1.81], "N54": [2.73, 5.76, 8.47], "N55": [0.44, 4.23, -0.59], "N57": [1.9, 6.16, 5.82], "N58": [0.59, 1.07, 0.57], "N60": [6.05, 3.77, 4.16], "N61": [-0.36, 8.83, 1.9], "N63": [1.47, 9.22, 4.93], "O64": [4.31, 0.92, 0.37], "O65": [2.19, 3.48, 7.41], "O66": [4.88, 3.34, 1.57], "O67": [7.58, 0.33, 4.41], "O69": [4.08, 10.58, 5.83], "O70": [8.19, 3.96, 2.56], "O71": [9.3, 0.59, 2.44], "O72": [1.01, 0.62, 3.4], "O74": [1.84, 0.85, 6.9], "O75": [6.45, 6.41, 4.95], "O76": [5.44, 5.06, 9.04], "O78": [7.81, 8.48, 1.3], "O79": [3.44, 2.64, 5.05], "O81": [8.17, 1.13, 7.57], "O82": [5.56, 9.33, 0.73], "O84": [7.17, 6.48, 2.43], "O85": [10.64, 1.57, 8.57], "O86": [5.41, 8.7, 3.21], "O87": [6.4, 1.66, 6.07], "O88": [3.26, 4.81, 3.51], "O89": [9.71, 10.42, 5.36], "O90": [8.26, 9.04, 7.85], "O91": [0.32, 4.87, 3.99], "O92": [4.55, 2.33, 7.68], "O93": [1.71, 7.38, 10.66], "O94": [5.35, 7.14, 7.44], "O95": [10.42, 2.95, 2.6], "O99": [3.5, 3.46, 9.81], "O100": [8.73, 2.72, 5.17], "O101": [8.09, 6.6, 6.94], "O102": [2.57, 10.27, 9.52], "O104": [8.83, 5.47, 4.36], "O105": [0.43, 2.31, 5.51], "O106": [5.63, 10.16, 8.52], "O107": [4.5, 4.99, 6.4], "O109": [5.21, 0.94, 3.33], "O110": [9.13, 2.56, 0.35], "O111": [2.43, 2.34, 1.81], "Cl112": [4.62, 6.4, 1.2]}}, {"charge": "0", "unpaired_electrons": 0, "carriers": "some trapped elsewhere in the film", "lowest_of_the_charges_tried_at_fermi_levels": "above 3.18 eV and below 4.67 eV", "formation_energy_in_hse06_ev": 2.86, "formation_energy_in_r2scan_ev": 2.91, "bonds_of_the_added_Cl": "Al at 2.25, Al at 2.29, Al at 2.65 Å", "shortest_new_or_shortened_unbridged_contacts_between_the_films_cations": ["Al11–Al16 at 2.56 Å"], "trapped_pairs": [{"what": "a pair of electrons", "mainly_on": [{"atom": "Al16", "share": 0.27, "from_the_added_atom_angstrom": 3.0, "bonds": "O at 1.79, O at 1.83, O at 1.83, Al at 2.56 Å"}, {"atom": "Al11", "share": 0.25, "from_the_added_atom_angstrom": 3.5, "bonds": "N at 1.80, O at 1.83, N at 2.19, Al at 2.56 Å"}, {"atom": "N55", "share": 0.14, "from_the_added_atom_angstrom": 5.2, "bonds": "Al at 1.80, Al at 1.83, Al at 1.84 Å"}]}], "unpaired_electrons_tried_in_either_method": [0, 2], "starts": {"HSE06": 2, "r²SCAN": 36}, "largest_force_ev_per_angstrom": 0.038, "relaxed_positions_of_atoms_that_moved_over_0.15_angstrom": {"Al1": [5.88, 2.49, 2.74], "Al2": [0.92, 1.82, 2.21], "Al3": [4.63, 10.11, 2.11], "Al5": [8.46, 1.02, 5.8], "Al6": [9.58, 7.89, 7.89], "Al7": [4.81, 2.57, -0.07], "Al8": [5.89, 0.28, 4.96], "Al9": [10.16, 3.78, 5.21], "Al10": [2.5, 0.64, 0.59], "Al11": [2.19, 4.6, -0.35], "Al12": [1.33, 9.2, 3.06], "Al14": [7.38, 5.06, 3.61], "Al16": [3.19, 3.92, 1.91], "Al19": [2.46, 7.47, 9.01], "Al21": [0.78, 0.58, 5.15], "Al22": [10.11, 4.58, 2.51], "Al23": [6.24, 1.45, 7.89], "Al26": [11.39, 2.52, 7.23], "Al27": [6.33, 7.81, 1.98], "Al28": [7.27, 9.13, 10.44], "Al29": [8.87, 2.31, 2.15], "Al30": [1.83, 5.82, 3.97], "Al31": [9.99, 5.27, 10.15], "Al33": [7.07, 3.21, 5.62], "Al34": [10.81, 2.33, 10.16], "Al35": [1.01, 7.78, 5.99], "Al36": [4.32, 4.06, 4.76], "Al37": [3.5, 6.53, 6.66], "Al38": [8.93, 9.86, 3.84], "Al39": [8.95, 7.39, 2.23], "Al40": [1.3, 5.09, 7.28], "Al42": [3.44, 1.67, 6.39], "Al43": [2.9, 7.78, 1.38], "Al44": [1.46, 10.01, 8.15], "Al45": [0.5, 7.28, 1.38], "Al46": [9.89, 10.16, 1.02], "Al47": [3.8, 3.97, 8.06], "Al48": [5.28, 6.8, 9.25], "N49": [9.95, 5.97, 1.33], "N50": [1.78, 7.2, 2.72], "N51": [10.46, 4.24, 6.99], "N52": [2.19, 8.41, 7.43], "N53": [2.87, 9.58, 1.79], "N54": [2.77, 5.74, 8.44], "N55": [0.47, 4.2, -0.7], "N57": [1.85, 6.14, 5.81], "N58": [0.64, 1.03, 0.53], "N60": [6.09, 3.77, 4.13], "N61": [-0.35, 8.81, 1.91], "N63": [1.45, 9.19, 4.93], "O64": [4.38, 0.89, 0.36], "O65": [2.16, 3.47, 7.33], "O66": [4.89, 3.35, 1.54], "O67": [7.61, 0.23, 4.41], "O69": [4.08, 10.54, 5.79], "O70": [8.43, 3.98, 2.64], "O71": [9.32, 0.56, 2.46], "O72": [1.06, 0.59, 3.39], "O74": [1.84, 0.83, 6.83], "O75": [6.53, 6.45, 5.02], "O76": [5.46, 5.06, 9.09], "O78": [7.84, 8.4, 1.3], "O79": [3.5, 2.61, 5.0], "O80": [7.15, 1.86, 1.7], "O81": [8.17, 1.12, 7.56], "O82": [5.61, 9.32, 0.75], "O84": [7.3, 6.43, 2.51], "O85": [10.64, 1.56, 8.53], "O86": [5.46, 8.67, 3.24], "O87": [6.4, 1.62, 6.05], "O88": [3.27, 4.8, 3.51], "O89": [9.73, 10.39, 5.36], "O90": [8.27, 9.05, 7.87], "O91": [0.28, 4.92, 3.9], "O92": [4.55, 2.31, 7.63], "O93": [1.73, 7.44, 10.63], "O94": [5.34, 7.13, 7.46], "O95": [10.58, 2.88, 2.45], "O96": [10.14, 7.5, 6.24], "O99": [3.48, 3.36, 9.74], "O100": [8.69, 2.67, 5.15], "O102": [2.62, 10.3, 9.48], "O104": [8.78, 5.28, 4.76], "O105": [0.36, 2.37, 5.45], "O106": [5.64, 10.14, 8.51], "O107": [4.51, 4.98, 6.36], "O108": [8.73, 8.07, 3.96], "O109": [5.25, 0.91, 3.31], "O110": [9.16, 2.54, 0.35], "O111": [2.55, 2.25, 1.78], "Cl112": [4.73, 6.42, 1.24]}}, {"charge": "−1", "unpaired_electrons": 1, "carriers": "some trapped elsewhere in the film", "lowest_of_the_charges_tried_at_fermi_levels": "above 4.67 eV", "formation_energy_in_hse06_ev": 7.53, "formation_energy_in_r2scan_ev": 6.64, "correction_included_in_hse06_ev": 0.13, "bonds_of_the_added_Cl": "Al at 2.23, Al at 2.28 Å", "shortest_new_or_shortened_unbridged_contacts_between_the_films_cations": ["Al11–Al16 at 2.67 Å"], "atoms_with_most_spin": [{"atom": "Al43", "spin": 0.26, "from_the_added_atom_angstrom": 3.5, "bonds": "N at 1.88, O at 1.94, N at 2.03 Å"}, {"atom": "Al27", "spin": 0.22, "from_the_added_atom_angstrom": 2.2, "bonds": "O at 1.74, O at 1.79, O at 1.79, Cl at 2.23 Å"}], "trapped_pairs": [{"what": "a pair of electrons", "mainly_on": [{"atom": "Al16", "share": 0.23, "from_the_added_atom_angstrom": 3.2, "bonds": "O at 1.70, O at 1.81, O at 1.85, Al at 2.67 Å"}, {"atom": "Al43", "share": 0.17, "from_the_added_atom_angstrom": 3.5, "bonds": "N at 1.88, O at 1.94, N at 2.03 Å"}, {"atom": "Al11", "share": 0.14, "from_the_added_atom_angstrom": 4.0, "bonds": "O at 1.83, N at 1.83, N at 2.01, Al at 2.67 Å"}]}], "unpaired_electrons_tried_in_either_method": [1], "starts": {"HSE06": 1, "r²SCAN": 29}, "largest_force_ev_per_angstrom": 0.023, "relaxed_positions_of_atoms_that_moved_over_0.15_angstrom": {"Al2": [1.12, 2.0, 2.21], "Al5": [8.51, 1.01, 5.84], "Al7": [4.68, 2.58, -0.09], "Al8": [5.88, 0.3, 5.0], "Al9": [10.19, 3.78, 5.21], "Al11": [2.26, 4.93, -0.44], "Al12": [1.39, 9.19, 3.01], "Al14": [7.49, 4.92, 3.68], "Al16": [3.44, 4.38, 1.88], "Al19": [2.5, 7.69, 9.06], "Al20": [6.27, 5.74, 6.87], "Al21": [0.81, 0.65, 5.05], "Al22": [10.2, 4.54, 2.47], "Al23": [6.2, 1.52, 7.91], "Al25": [8.96, 5.0, 7.63], "Al26": [11.47, 2.52, 7.24], "Al30": [1.85, 5.84, 3.99], "Al31": [10.03, 5.35, 10.16], "Al33": [7.11, 3.18, 5.64], "Al34": [10.89, 2.41, 10.2], "Al35": [0.98, 7.8, 5.94], "Al37": [3.46, 6.66, 6.68], "Al38": [8.91, 9.85, 3.87], "Al39": [8.93, 7.41, 2.27], "Al40": [1.32, 5.15, 7.27], "Al42": [3.45, 1.75, 6.4], "Al43": [3.04, 7.45, 1.45], "Al45": [0.51, 7.31, 1.37], "Al47": [3.86, 4.11, 8.02], "Al48": [5.39, 6.85, 9.27], "N49": [9.94, 6.0, 1.37], "N50": [1.72, 7.2, 2.76], "N51": [10.51, 4.23, 7.02], "N52": [2.23, 8.42, 7.32], "N53": [2.92, 9.45, 1.76], "N54": [2.74, 5.88, 8.42], "N55": [0.55, 4.3, -0.54], "N56": [7.28, 4.15, 7.12], "N57": [1.84, 6.17, 5.81], "N58": [0.75, 1.09, 0.57], "N60": [6.13, 3.72, 4.14], "N61": [-0.34, 8.85, 1.86], "N63": [1.43, 9.25, 4.89], "O64": [3.95, 1.0, -0.03], "O65": [2.2, 3.53, 7.36], "O66": [4.88, 3.26, 1.56], "O67": [7.62, 0.26, 4.46], "O69": [4.04, 10.61, 5.78], "O70": [8.5, 3.96, 2.63], "O71": [9.31, 0.52, 2.48], "O72": [1.25, 0.68, 3.32], "O74": [1.86, 0.9, 6.87], "O75": [6.61, 6.49, 5.21], "O76": [5.55, 5.14, 8.64], "O77": [10.16, 6.58, 8.89], "O78": [7.65, 8.26, 1.37], "O79": [3.52, 2.7, 5.0], "O80": [7.18, 1.86, 1.74], "O81": [8.2, 1.19, 7.6], "O83": [4.13, 8.0, 9.77], "O84": [7.4, 6.37, 2.79], "O85": [10.69, 1.61, 8.58], "O87": [6.39, 1.63, 6.08], "O88": [3.45, 5.05, 3.57], "O89": [9.78, 10.44, 5.32], "O91": [0.32, 4.9, 3.89], "O92": [4.54, 2.4, 7.66], "O93": [1.75, 7.31, 10.64], "O94": [5.31, 7.27, 7.47], "O95": [10.57, 2.81, 2.51], "O96": [10.12, 7.49, 6.23], "O99": [3.59, 3.7, 9.76], "O100": [8.73, 2.65, 5.15], "O101": [8.1, 6.58, 7.19], "O102": [2.42, 9.78, 9.47], "O104": [8.82, 5.22, 4.87], "O105": [0.42, 2.39, 5.45], "O107": [4.49, 5.07, 6.34], "O108": [8.77, 8.08, 4.0], "O110": [9.21, 2.49, 0.37], "O111": [2.37, 3.06, 1.87], "Cl112": [6.0, 5.73, 0.55]}}]}